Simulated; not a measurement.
{"formula": "Na2MgMn2O6", "space_group": "R-3", "property": "band gap", "method": {"name": "HSE06, without phonons or spin–orbit coupling", "program": "dft", "known_error": "In our tests on 44 magnetic insulators of 3d metals, HSE06 missed the measured gap, mostly an edge of absorption, by 0.7 eV on average, and was usually too wide."}, "notes": ["The least direct gap is taken within one spin.", "HSE06's band edges were sought on its k-mesh, at points where the ground state's bands lie at or near their edges, and where its own levels pointed to a narrower gap. So a place that symmetry doesn't fix is usually taken from those bands, and is only rough.", "Excitations within a partly filled d shell can absorb light far below this gap.", "Coordinates of k are in the reciprocal axes of the conventional cell.", "The remaining notes are on the crystal's structure and ground state.", "r²SCAN+U can choose the wrong magnetic order, or give one to a crystal that really has none."], "caution": "The crystal's structure or ground state is in some doubt; see the notes after the results.", "structure": {"cell": {"a": 5, "c": 16.612}, "sites": [["Na", "6c", 0, 0, 0.1657], ["Mg", "3a", 0, 0, 0], ["Mn", "6c", 0, 0, 0.3374], ["O", "18f", 0.0076, 0.3563, 0.9382]], "relaxed_in": "r²SCAN+U (U = 1.7 eV on Mn)", "starting_structure": "a calculated one, made by putting other elements into a structure from the Materials Project or the Crystallography Open Database and relaxing it with the learned potential PET-OMat"}, "values": {"band_gap_eV": 3.85, "gap_type": "indirect", "valence_top_at": "Γ", "conduction_bottom_at": "near k = (0.7, −0.34, 0.03)", "least_direct_gap_eV": 4.04, "least_direct_gap_at": "near k = (0.33, 0.25, 1.05)", "sizes_of_the_largest_moments_within_atomic_spheres_μB": {"Mn": 2.68}}, "ground_state": {"method": "r²SCAN+U", "program": "dft", "energy_above_hull_meV_per_atom": 35, "band_gap_eV": 2.68, "magnetic_order": "ferromagnetic", "kind_of_order_is_decided_in_this_method": false}, "notes_on_the_results": {"notes": ["Both edges belong to the majority spin.", "The remaining notes are on the crystal's structure and ground state.", "The crystal lies 35 meV per atom above another structure of this formula, one built by analogy with a form of Na₂MgPt₂O₆, in space group C2/m.", "The magnetic order is undecided, since the lowest states are too close to rank with confidence.", "The gap depends on the order: in r²SCAN+U and on the same k-points, another state, with opposed spins and no net moment, has a gap that is 0.06 eV wider."]}, "run_times": {"this_property": ["HSE06 single point with band energies (11 atoms, 4×4×4 k-mesh, bands at 2 k-points, spin-polarised): 23 s on 16 vCPUs (AMD EPYC)."]}}